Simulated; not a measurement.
{"compound": "Al2(dmap)2(Me)4", "formula": "C14H36Al2N2O2", "g_per_mol": 318.4, "ligands_with_charges_guessed_from_their_bond_lengths": {"dmap": "CN(C)CC(C)[O-], bound by 1 N and 1 O to 2 metal atoms in the start", "Me": "[CH3-], bound by 1 C in the start"}, "crystal": "This packing is hypothetical. The start is the measured structure of In2(dmap)2(Me)4 (at 150 K, Basharat et al., 2007, doi:10.1021/ic701372b; COD 4339027), with its In replaced by Al. A real crystal of the compound, if there is one, may pack or join in another way, which would probably make it less volatile. Some of its sites were disordered, and only one of each was kept. As it's used here, it's in P2_1/c and is made of molecules, with 4 C14H36Al2N2O2 in a primitive cell.", "method": "Plane-wave PAW DFT in VASP 6.6.1, at 520 eV, without spin–orbit coupling. rev-vdW-DF2 relaxed the crystal, with its cell and in its starting symmetry unless a mode at Γ proved clearly unstable, and the free molecule. r²SCAN-D4, r²SCAN+rVV10 and, in all but the dearest crystals, PBE0-D4 are single points on those structures. The compound is taken to stay this crystal and to evaporate whole: melting, other crystal forms, the loss of a ligand and decomposition weren't calculated, so a value doesn't show that it can be sublimed. Each molecule is in a cube that keeps it over 9 Å from its images, with a dipole correction. The crystal's k-mesh is 2×1×1 for its energies, in a primitive cell of 7.7×15.3×16.4 Å, and repeats over at least 10.5 Å for its relaxation. PBE0's exact exchange is cut off at 7 Å in both phases. No other size of molecule was tried in the vapour. Its vibrations weren't calculated, so it has no vapour pressure, and the crystal's stability is untested.", "known_errors": ["In a check against measurements, rev-vdW-DF2 met our marks for enthalpies and temperatures, but missed our mark for changes between like compounds. They're mostly halides, carbonyls, cyclopentadienyls and β-diketonates, with no amide or alkoxide. Some vibrations, single points and gases' shapes were redone after its first scores.", "On 69 measured crystals the enthalpy's mean error was 13% in rev-vdW-DF2, 13% in r²SCAN-D4, 19% in r²SCAN+rVV10 and 11% in PBE0-D4, with biases of +8%, +3%, +17% and +3%. Part of that is the measurements', as two of one compound differ by 13% on average, in the 39 that have several. In rev-vdW-DF2 the change between 92 like pairs was off by 14 kJ/mol (81% of its mean size), with the right sign in 40 of the 53 changes of 10 kJ/mol or more.", "On 29, the kelvins at which a measured pressure is reached were off by 8%, 12%, 8% and 12%, in that order of methods, and the pressures by a mean 1.0, 1.6, 1.0 and 1.7 powers of ten. For the 16 metal-organics, hypothetical packings included, log10 of the calculated pressure over the measured one averaged +1.2, +1.9, +0.1 and +2.4, and 9 M(acac)3's entropies of sublimation were 12 to 20% too high, which r²SCAN+rVV10's high enthalpies offset.", "Hypothetical packings were off by 24% in 25 enthalpies and 15% in 6 temperatures, in rev-vdW-DF2. The worst temperature, ZrBr4's, was off by -44%.", "A second DFT program, our DFT code, repeated 44 early crystals' static energies on the same structures. It differed by a mean 1.5% in r²SCAN+rVV10, but was always lower in rev-vdW-DF2: by 4 to 7% for compounds with carbon, and by up to 18% for halides.", "In small crystals, 680 eV (six tested) or finer grids (five) moved the static energies by 0.6% at most. Another 3 Å on the least vacuum and the mesh's least repeat (eleven) moved them by up to 0.3%, or 2% in SbI3. A larger cell for the vibrations moved six crystals' entropies by up to 1.6%, and their lowest optical modes by up to 7%, but in 39 whose first cell had forces of over 0.04 eV/Å it moved the entropy by up to 6%, and in 17 of those a low mode by 10 to 58%. ", "For a random 30 early molecules of over 35 atoms, a longer search of the gas's shapes, from another seed, gained at most 0.6 kJ/mol (0.3% of the static energy). "], "spin": {"net_unpaired_electrons": "0", "about": "No other spin of the crystal's own molecule was calculated. The monomer's spin was chosen separately."}, "sublimation": [{"change": "Al2(dmap)2(Me)4, crystal → Al2(dmap)2(Me)4, gas", "static_energy_kJ_per_mol": {"rev-vdW-DF2": 124.7, "r²SCAN-D4": 112.0, "r²SCAN+rVV10": 128.1, "PBE0-D4": 103.7, "range": "24.4 kJ/mol, 21% of their mean size"}, "enthalpy_at_298_K_kJ_per_mol_guessed_as_2RT_less": {"rev-vdW-DF2": 119.8, "r²SCAN-D4": 107.0, "r²SCAN+rVV10": 123.1, "PBE0-D4": 98.8, "range": "24.3 kJ/mol, 22% of their mean size"}}, {"change": "1/2 Al2(dmap)2(Me)4, crystal → AlC7H18NO (the monomer), gas", "static_energy_kJ_per_mol": {"rev-vdW-DF2": 123.0, "r²SCAN-D4": 120.0, "r²SCAN+rVV10": 129.7, "PBE0-D4": 115.0, "range": "14.7 kJ/mol, 12% of their mean size"}, "enthalpy_at_298_K_kJ_per_mol_guessed_as_2RT_less": {"rev-vdW-DF2": 118.1, "r²SCAN-D4": 115.0, "r²SCAN+rVV10": 124.8, "PBE0-D4": 110.0, "range": "14.8 kJ/mol, 13% of their mean size"}}], "parts_of_the_first_static_energy_kJ_per_mol": {"parting_the_rigid_molecules_in_rev-vdW-DF2": 127.4, "their_relaxing_in_the_gas_in_rev-vdW-DF2": -2.7, "the_D4_term_of_r²SCAN-D4": 72.9, "the_D4_term_of_PBE0-D4": 112.9}, "in_rev-vdW-DF2": {"mean_bonds_Å": {"relaxed_crystal": {"Al–O": 1.917, "Al–C": 1.996, "Al–N": 2.372}, "gas": {"Al–O": 1.91, "Al–C": 1.99, "Al–N": 2.431}}, "crystal": {"density_g_per_cm3": 1.112, "short_contacts_between_molecules_Å": {"H···H": 2.11, "C···H": 2.7, "C···C": 3.73}, "space_group": "P2_1/c", "hall_symbol": "-P 2ybc", "cell_Å_and_degrees": [15.325, 7.653, 20.79, 90.0, 128.762, 90.0], "fractional_sites": "Al 0.9484 0.5315 0.0420; Al 0.5867 0.0043 0.5925; O 0.0626 0.6135 0.0414; O 0.4571 0.8850 0.5090; N 0.0297 0.7455 0.1453; N 0.5633 0.8092 0.6711; C 0.2039 0.8319 0.0765; C 0.1482 0.7276 0.1040; C 0.9488 0.8569 0.1423; C 0.1086 0.6735 0.2295; C 0.0923 0.8493 0.1264; C 0.7993 0.6490 0.9680; C 0.9776 0.3464 0.1209; C 0.3254 0.6377 0.4582; C 0.3980 0.7732 0.5253; C 0.6665 0.7210 0.7397; C 0.5101 0.8922 0.7028; C 0.4862 0.6814 0.6065; C 0.7309 0.8963 0.6321; C 0.5806 0.2092 0.6490; H 0.2397 0.7451 0.0563; H 0.2719 0.9124 0.1280; H 0.1434 0.9196 0.0251; H 0.2134 0.6483 0.1585; H 0.9921 0.9657 0.1871; H 0.9031 0.7780 0.1567; H 0.8886 0.9117 0.0801; H 0.1552 0.7812 0.2743; H 0.1686 0.5844 0.2342; H 0.0621 0.6006 0.2448; H 0.1539 0.9364 0.1787; H 0.0320 0.9321 0.0722; H 0.8034 0.7766 0.9450; H 0.7592 0.6724 0.9966; H 0.7406 0.5686 0.9124; H 0.0665 0.3064 0.1641; H 0.9296 0.2270 0.0884; H 0.9542 0.3868 0.1594; H 0.2604 0.6995 0.3987; H 0.2837 0.5556 0.4754; H 0.3767 0.5517 0.4513; H 0.3435 0.8562 0.5307; H 0.6485 0.6214 0.7688; H 0.7250 0.8172 0.7871; H 0.7065 0.6573 0.7168; H 0.4861 0.7929 0.7280; H 0.4354 0.9659 0.6537; H 0.5691 0.9840 0.7523; H 0.4474 0.5966 0.6258; H 0.5352 0.5964 0.5969; H 0.7166 0.7623 0.6071; H 0.7954 0.8857 0.6997; H 0.7691 0.9697 0.6095; H 0.4940 0.2413 0.6238; H 0.6145 0.3270 0.6412; H 0.6294 0.1908 0.7161"}, "gas": {"Al2(dmap)2(Me)4": {"search": "The learned potential OrbMol-v2 relaxed 24 shaken starts, with any groups turned, and no other isomer tried. DFT relaxed the shape that it has in the crystal's start, and the potential's lowest. They ended within 0.3 kJ/mol.", "ligand_atoms_at_bonding_distance": "Al has 2 C and 1 N and 2 O (×2)", "dipole_D": 0.0, "structure_Å": "Al 0.818 -0.124 1.252; Al -0.818 0.124 -1.252; O 0.530 -0.987 -0.377; O -0.530 0.987 0.377; N 2.285 -2.055 1.418; N -2.285 2.055 -1.418; C 1.091 -2.593 -2.154; C -1.091 2.593 2.154; C 0.998 -2.305 -0.662; C -0.998 2.305 0.662; C 3.618 -1.744 1.955; C 1.702 -3.156 2.203; C -3.618 1.744 -1.955; C -1.702 3.156 -2.203; C 2.367 -2.430 -0.003; C -2.367 2.430 0.003; C 2.334 1.164 1.328; C -0.172 -0.728 2.869; C 0.172 0.728 -2.869; C -2.334 -1.164 -1.328; H 0.119 -2.451 -2.647; H 1.402 -3.639 -2.307; H 1.827 -1.934 -2.637; H -0.119 2.451 2.647; H -1.402 3.639 2.307; H -1.827 1.934 2.637; H 0.292 -3.033 -0.212; H -0.292 3.033 0.212; H 4.278 -2.635 1.932; H 3.521 -1.405 2.996; H 4.077 -0.940 1.367; H 2.323 -4.071 2.114; H 0.685 -3.380 1.858; H 1.645 -2.865 3.259; H -4.278 2.635 -1.932; H -3.521 1.405 -2.996; H -4.077 0.940 -1.367; H -2.323 4.071 -2.114; H -0.685 3.380 -1.858; H -1.645 2.865 -3.259; H 2.782 -3.453 -0.128; H 3.046 -1.719 -0.504; H -2.782 3.453 0.128; H -3.046 1.719 0.504; H 3.035 1.036 0.482; H 2.935 1.104 2.252; H 1.971 2.205 1.260; H -0.791 -1.623 2.674; H -0.866 0.046 3.232; H 0.487 -0.977 3.719; H 0.791 1.623 -2.674; H 0.866 -0.046 -3.232; H -0.487 0.977 -3.719; H -3.035 -1.036 -0.482; H -2.935 -1.104 -2.252; H -1.971 -2.205 -1.260"}, "AlC7H18NO (the monomer)": {"search": "The learned potential OrbMol-v2 relaxed 32 shaken starts, with its groups turned and its ligands swung about the metal. DFT relaxed the shape that it has in the crystal's start, and the potential's lowest. They ended within 0.3 kJ/mol.", "net_unpaired_electrons": 0, "ligand_atoms_at_bonding_distance": "Al has 2 C and 1 N and 1 O", "dipole_D": 4.96, "structure_Å": "Al 0.813 0.273 0.807; O -0.565 1.346 0.501; N -0.119 -1.103 -0.456; C -1.840 2.158 -1.393; C -1.470 0.972 -0.509; C 0.793 -1.974 -1.224; C -1.080 -1.933 0.307; C -0.839 -0.152 -1.353; C 2.506 0.752 -0.096; C 0.930 -0.532 2.606; H -2.296 2.947 -0.778; H -2.557 1.869 -2.179; H -0.935 2.571 -1.866; H -2.409 0.586 -0.048; H 0.229 -2.604 -1.936; H 1.344 -2.625 -0.531; H 1.511 -1.353 -1.775; H -1.701 -2.534 -0.383; H -1.728 -1.289 0.913; H -0.526 -2.602 0.978; H -1.584 -0.693 -1.968; H -0.082 0.289 -2.024; H 2.381 1.026 -1.158; H 3.263 -0.050 -0.049; H 2.960 1.632 0.393; H 1.448 0.150 3.303; H 1.516 -1.469 2.609; H -0.052 -0.756 3.056"}}}, "run_times": ["r²SCAN single point on a molecule, to choose its spin, in VASP, 2 runs (28 to 56 atoms): 42 to 59 s each on 16 vCPUs (AMD EPYC).", "rev-vdW-DF2 relaxation of a crystal and its cell in VASP (224 atoms): 1,064 s on 32 vCPUs (AMD EPYC).", "single points on a crystal, up to r²SCAN+rVV10, in VASP (224 atoms): 580 s on 32 vCPUs (AMD EPYC).", "single points on a crystal, up to PBE0, in VASP (224 atoms): 1,384 s on 32 vCPUs (Intel Xeon).", "rev-vdW-DF2 single point on a molecule in its crystal's shape, in VASP, 2 runs (56 atoms): 117 to 189 s each on 16 vCPUs (AMD EPYC, Intel Xeon).", "a search of a molecule's shapes, with the learned potential OrbMol-v2, 3 runs (28 to 56 atoms): 39 to 116 s each on 8 vCPUs (AMD EPYC, Intel Xeon).", "rev-vdW-DF2 relaxation of a molecule in VASP, 4 runs (28 to 56 atoms): 185 to 1,603 s each on 16 vCPUs (AMD EPYC, Intel Xeon).", "single points on a molecule, up to r²SCAN+rVV10, in VASP, 2 runs (28 to 56 atoms): 245 to 373 s each on 16 vCPUs (AMD EPYC).", "single points on a molecule, up to PBE0, in VASP, 2 runs (28 to 56 atoms): 148 to 306 s each on 16 vCPUs (AMD EPYC)."]}